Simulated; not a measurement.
{"formula": "C10H24Br2GeP2", "space_group": "C2/c", "property": "spin–orbit splittings at the band edges", "method": {"name": "r²SCAN with spin–orbit coupling", "program": "dft", "known_error": "In our tests on 11 semiconductors with no atom heavier than tellurium, r²SCAN's split-off energies were typically 5% under the measured ones (in Carrier and Wei, arXiv:cond-mat/0403409), while its gaps are usually too narrow, and its spin splittings have had only one test against measurement (Sakano et al., arXiv:1205.3005)."}, "notes": ["The bands, and so the gap, were made self-consistent with spin–orbit coupling, with no atom moved.", "The crystal has an inversion, which with time reversal keeps every level twofold, so no band's spins are split.", "Coordinates of k are in the reciprocal axes of the conventional cell.", "The remaining notes are on the crystal's structure and ground state.", "In a crystal of molecules, the gap in r²SCAN+rVV10 was typically 35 to 45% narrower than by G₀W₀ in our tests."], "structure": {"cell": {"a": 11.805, "b": 10.43, "c": 13.703, "beta": 114.27}, "sites": [["Ge", "4e", 0, 0.0209, 0.25], ["C", "8f", 0.0044, 0.1817, 0.018], ["C", "8f", 0.0091, 0.3454, 0.3088], ["C", "8f", 0.0429, 0.2883, 0.9621], ["C", "8f", 0.2246, 0.2275, 0.2119], ["C", "8f", 0.21, 0.3876, 0.8105], ["P", "8f", 0.0581, 0.1996, 0.1624], ["H", "8f", -0.0095, 0.2643, 0.6228], ["H", "8f", -0.0027, 0.3805, 0.5313], ["H", "8f", 0.0343, 0.4293, 0.173], ["H", "8f", 0.0424, 0.0902, 0.0061], ["H", "8f", 0.0964, 0.1713, 0.5138], ["H", "8f", 0.1076, 0.347, 0.3636], ["H", "8f", 0.1434, 0.2993, 0.9935], ["H", "8f", 0.1098, 0.3716, 0.7765], ["H", "8f", 0.2382, 0.3148, 0.1734], ["H", "8f", 0.2274, 0.474, 0.7737], ["H", "8f", 0.2592, 0.2451, 0.298], ["H", "8f", 0.2598, 0.095, 0.104], ["Br", "8f", 0.2265, 0.0471, 0.4204]], "relaxed_in": "r²SCAN+rVV10", "starting_structure": "a measured one from the Crystallography Open Database"}, "values": {"r²SCAN_gap_without_the_coupling_eV": 3.96, "r²SCAN_gap_with_the_coupling_eV": 3.93, "valence_top_at": "near k = (0, 0.67, 0)", "conduction_bottom_at": "near k = (0.58, 0, −0.42)", "valence_spin_splitting_meV": 0, "valence_spin_splitting_coefficient_α_eV_Å": 0, "conduction_spin_splitting_meV": 0, "conduction_spin_splitting_coefficient_α_eV_Å": 0}, "ground_state": {"method": "r²SCAN+rVV10", "program": "dft", "energy_above_hull_meV_per_atom": 43, "magnetic_order": "none"}, "notes_on_the_results": {"notes": ["Without the coupling, neither edge is a threefold level that lies clear of the other bands, so no split-off energy is given."]}, "run_times": {"this_property": ["r²SCAN single point, 2 runs (78 atoms): 7 s (18 k-points) and 14 s (60 k-points) on 16 vCPUs (AMD EPYC).", "r²SCAN single point with band energies, 3 runs (78 atoms, 18 k-points): from 14 s (bands at 30 k-points) to 20 s (bands at 53 k-points) on 16 vCPUs (AMD EPYC), summing to 51 s.", "r²SCAN+SOC single point with band energies (78 atoms, 18 k-points, with a search for the band edges over many further k-points): 46 s on 16 vCPUs (AMD EPYC).", "Together these used 31 vCPU-minutes."]}}